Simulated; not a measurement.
{"material": "amorphous Hf₃₃Ta₃₀Al₂₇La₁₀ oxide", "family": "amorphous high-κ oxides", "design": {"base": "Hf", "second": "La", "second_percent": 10, "third": "Ta", "third_percent": 30, "fourth": "Al", "fourth_percent": 27, "nitrogen": 0}, "nominal_atomic_percent": {"Al": 9.11, "Hf": 11.13, "La": 3.37, "O": 66.27, "Ta": 10.12}, "method": "One cell of this glass, which learned potentials quenched from the melt and DFT then relaxed. One cell's values scatter about the glass's. Springs kept the hot anions from pairing. So fast a quench leaves more disorder than a real glass has, and the composition may really crystallise or unmix. VASP then calculated the cells in r²SCAN+rVV10 at one k-point, without spin. A cell counts as relaxed if no force is over 0.15 eV/Å. A learned potential proposes how the ions follow a strain or a field, and directions in which it slides are pinned. That can leave one cell's modulus a fifth too high. The moduli are Voigt's averages, an upper bound. Neighbours are counted within 1.32 times the cation's usual distance to its three nearest anions, and their means are over the cations. The mean bond length averages each kind of bond's median. The formation energy is from the elements' crystals and molecules, whose runs had their own cutoff and k-meshes, with no correction. The electrons' responses are plain r²SCAN's. The spectrum is of independent electrons on a finer mesh, with the empty bands raised by HSE06's shift. Tauc's line is fitted where α is 30,000 to 200,000 per cm, and no gap is given where it ends well below the cells' lowest transitions. The index is at 633 nm, from ε∞ in a finite field, with that spectrum's dispersion.", "check_against_measurements": {"summary": "Against measurements on dense films and bulk glasses of oxides and oxynitrides, this method's mean error, and its root-mean-square error in a change, were: density 1% low and 5% (45 cases); Young's modulus 18% low and 21% (29 cases); index 1% high and 3% (34 cases); dielectric constant κ 3% low and 37% (76 cases); Tauc gap 13% low and 23% (31 cases, and 1 with no value). Over amorphous materials of all sorts, they were 1% high and 2% for 50 bond lengths, and 1% high and 13% for 53 coordination numbers. No formation energy or thermal conductivity was compared.", "properties": {"density": {"bar": "met", "least_change_taken_as_resolved": "12%"}, "Young's modulus": {"bar": "missed, with an error in a change of 21% (23% among films), against a bar of 11% and 64% for predicting no change", "least_change_taken_as_resolved": "26%"}, "refractive index": {"bar": "missed, with an error in a change of 4.1% among films, against a bar of 3.5% and 19% for predicting no change", "least_change_taken_as_resolved": "7%"}, "dielectric constant κ": {"bar": "missed, with an error in a change of 37% (45% among films), against a bar of 15% and 90% for predicting no change", "least_change_taken_as_resolved": "57%"}, "Tauc gap": {"bar": "missed, with an error in a change of 23%, against a bar of 9% and 39% for predicting no change", "least_change_taken_as_resolved": "26%"}, "mean bond length": {"bar": "missed, with an error in a change of 2.7% among films, against a bar of 2% and 22% for predicting no change", "least_change_taken_as_resolved": "4%"}, "mean coordination number": {"bar": "missed, with an error in a change of 13% (15% among films), against a bar of 10% and 69% for predicting no change", "least_change_taken_as_resolved": "17%"}}}, "atoms_in_the_cell": {"Al": 9, "Hf": 11, "La": 3, "O": 65, "Ta": 10}, "density_g_per_cm3": 7.561, "youngs_modulus_gpa": 142.79, "mean_coordination": 6.03, "mean_bond_length_angstrom": 2.077, "formation_energy_ev_per_atom": -3.382, "static_dielectric_constant": 18.239, "refractive_index": 2.038, "tauc_gap_ev": 4.996, "bulk_modulus_gpa": 116.104, "shear_modulus_gpa": 55.13, "electronic_dielectric_constant": 4.024, "hse06_gap_between_levels_at_gamma_ev": 4.852, "failures": [], "structure_from_the_learned_potential": {"cubic_cell_side_angstrom": 10.673, "positions_angstrom": {"Al": [[4.724, 8.861, 6.126], [7.318, 5.099, 3.083], [10.232, 8.382, 1.379], [1.794, 9.285, 7.166], [3.564, 1.416, 6.744], [8.78, 2.169, 7.834], [5.872, 2.748, 7.65], [4.897, 5.121, 9.414], [2.166, 9.0, 1.698]], "Hf": [[2.162, 10.661, 4.523], [7.656, 3.829, 10.567], [8.266, 0.361, 1.272], [2.144, 5.137, 7.473], [5.894, 0.495, 9.614], [2.328, 3.833, 4.245], [9.725, 4.457, 5.009], [5.1, 9.64, 2.277], [2.871, 2.658, 9.652], [7.564, 8.395, 3.648], [0.809, 2.058, 6.73]], "La": [[1.055, 5.829, 10.656], [4.446, 5.744, 1.953], [7.531, 7.932, 10.531]], "O": [[9.303, 1.422, 2.889], [5.5, 9.092, 4.326], [4.467, 0.85, 3.336], [4.172, 5.111, 7.84], [8.53, 7.644, 8.179], [6.359, 10.169, 0.691], [6.122, 10.003, 6.488], [3.543, 4.589, 5.607], [2.871, 8.963, 3.402], [8.656, 9.026, 1.836], [6.874, 10.582, 3.075], [0.721, 9.282, 8.539], [5.994, 3.749, 9.314], [2.018, 0.374, 6.978], [9.647, 3.856, 0.945], [8.093, 6.645, 3.078], [10.127, 1.233, 0.595], [3.397, 10.33, 1.378], [1.627, 0.986, 2.773], [1.801, 1.003, 9.805], [6.671, 4.678, 1.474], [3.444, 8.668, 7.488], [4.528, 1.638, 8.412], [3.63, 3.326, 2.816], [3.758, 4.655, 10.666], [7.718, 8.092, 5.633], [7.806, 5.726, 9.786], [5.206, 6.89, 9.72], [8.947, 10.509, 6.671], [3.919, 10.473, 5.637], [2.051, 6.642, 6.06], [10.585, 6.256, 4.486], [9.032, 10.061, 10.192], [5.799, 5.346, 4.069], [4.299, 1.859, 0.344], [7.329, 1.792, 0.164], [7.143, 1.599, 8.126], [0.948, 4.054, 6.025], [10.314, 1.397, 8.35], [5.144, 1.963, 6.033], [8.664, 5.433, 6.381], [9.89, 7.148, 0.232], [2.379, 6.733, 8.913], [2.967, 7.767, 0.595], [8.798, 3.727, 8.715], [9.183, 9.622, 4.182], [9.468, 2.586, 6.198], [8.357, 3.939, 3.782], [1.552, 4.13, 9.244], [0.333, 0.871, 5.098], [6.39, 4.198, 6.741], [5.252, 7.175, 6.297], [7.413, 1.37, 5.098], [0.435, 3.571, 3.479], [0.816, 7.905, 2.503], [4.36, 9.751, 9.677], [2.51, 5.861, 3.432], [6.829, 9.546, 8.816], [1.303, 9.003, 5.453], [1.765, 2.822, 1.01], [5.849, 7.826, 2.012], [0.761, 9.557, 0.684], [0.086, 5.843, 8.265], [2.58, 2.792, 7.563], [2.562, 2.0, 5.168]], "Ta": [[7.817, 9.141, 7.161], [9.159, 0.665, 4.728], [3.718, 8.025, 9.45], [8.956, 5.704, 8.171], [5.779, 0.496, 4.853], [5.225, 5.358, 5.911], [1.449, 7.229, 4.38], [3.279, 1.629, 1.904], [10.673, 2.585, 1.812], [0.19, 10.629, 9.747]]}}, "structure_relaxed_by_dft": {"cubic_cell_side_angstrom": 10.632, "positions_angstrom": {"Al": [[4.724, 8.832, 6.113], [7.281, 5.072, 3.076], [10.18, 8.333, 1.372], [1.795, 9.246, 7.127], [3.558, 1.414, 6.707], [8.75, 2.155, 7.809], [5.86, 2.728, 7.612], [4.905, 5.097, 9.38], [2.144, 8.97, 1.686]], "Hf": [[2.174, 0.014, 4.483], [7.638, 3.809, 10.534], [8.226, 0.357, 1.274], [2.136, 5.119, 7.438], [5.861, 0.505, 9.593], [2.327, 3.834, 4.226], [9.678, 4.436, 4.99], [5.044, 9.592, 2.272], [2.886, 2.65, 9.595], [7.522, 8.351, 3.632], [0.815, 2.058, 6.71]], "La": [[1.047, 5.761, 10.632], [4.428, 5.721, 1.932], [7.475, 7.899, 10.493]], "O": [[9.259, 1.406, 2.872], [5.475, 9.062, 4.32], [4.406, 0.844, 3.325], [4.178, 5.105, 7.81], [8.507, 7.618, 8.162], [6.32, 10.134, 0.704], [6.114, 9.995, 6.465], [3.528, 4.587, 5.59], [2.909, 8.935, 3.364], [8.613, 8.991, 1.824], [6.823, 10.552, 3.065], [0.734, 9.226, 8.503], [5.962, 3.696, 9.274], [2.015, 0.378, 6.956], [9.594, 3.837, 0.936], [8.084, 6.605, 3.077], [10.096, 1.22, 0.579], [3.352, 10.306, 1.356], [1.579, 0.984, 2.736], [1.804, 1.007, 9.785], [6.636, 4.674, 1.463], [3.445, 8.637, 7.459], [4.507, 1.61, 8.363], [3.629, 3.319, 2.801], [3.734, 4.616, 10.603], [7.7, 8.067, 5.617], [7.71, 5.693, 9.718], [5.18, 6.86, 9.715], [8.941, 10.471, 6.649], [3.915, 10.443, 5.625], [2.05, 6.639, 6.048], [10.545, 6.226, 4.466], [8.983, 10.018, 10.133], [5.768, 5.327, 4.054], [4.316, 1.834, 0.328], [7.305, 1.784, 0.162], [7.123, 1.571, 8.097], [0.94, 4.045, 5.991], [10.276, 1.379, 8.322], [5.124, 1.987, 5.995], [8.618, 5.436, 6.344], [9.842, 7.081, 0.24], [2.368, 6.693, 8.885], [2.953, 7.719, 0.623], [8.78, 3.706, 8.693], [9.144, 9.58, 4.16], [9.433, 2.58, 6.179], [8.31, 3.896, 3.763], [1.525, 4.087, 9.19], [0.349, 0.888, 5.073], [6.405, 4.18, 6.728], [5.27, 7.156, 6.296], [7.396, 1.378, 5.088], [0.431, 3.562, 3.468], [0.799, 7.911, 2.52], [4.321, 9.718, 9.664], [2.492, 5.84, 3.403], [6.764, 9.487, 8.785], [1.31, 8.992, 5.409], [1.761, 2.841, 1.01], [5.833, 7.787, 2.026], [0.745, 9.498, 0.667], [0.096, 5.806, 8.219], [2.594, 2.802, 7.516], [2.557, 2.002, 5.143]], "Ta": [[7.793, 9.112, 7.15], [9.132, 0.662, 4.729], [3.688, 7.993, 9.425], [8.919, 5.685, 8.14], [5.76, 0.505, 4.822], [5.222, 5.338, 5.915], [1.443, 7.212, 4.36], [3.247, 1.634, 1.867], [10.627, 2.557, 1.817], [0.184, 10.586, 9.701]]}}, "run_times": ["melt and quench on the learned potential PET-MAD-S 1.6 (with VASP's single points, to correct its pressure), 6 runs (98 to 103 atoms): 5,020 to 6,305 s each on 4 vCPUs (AMD EPYC).", "r²SCAN+rVV10 relaxation in VASP, 6 runs (98 to 103 atoms): 268 to 1,763 s each on 16 vCPUs (AMD EPYC, Intel Xeon).", "r²SCAN response to a field in VASP, 4 runs (98 atoms): 2,734 to 3,193 s each on 16 vCPUs (AMD EPYC).", "r²SCAN response to a field in VASP (again, by damped steps, as the Born charges had missed their sum rule) (98 atoms): 1,782 s on 16 vCPUs (Intel Xeon).", "r²SCAN+rVV10 force constants in VASP, 4 runs (98 atoms): 618 to 2,576 s each on 16 vCPUs (AMD EPYC).", "r²SCAN+rVV10 elastic constants in VASP, 6 runs (98 to 103 atoms): 982 to 2,451 s each on 16 vCPUs (AMD EPYC, Intel Xeon).", "HSE06 levels in VASP, 4 runs (98 atoms): 178 to 370 s each on 16 vCPUs (AMD EPYC, Intel Xeon).", "r²SCAN optical spectrum in VASP, 4 runs (98 atoms): 680 to 1,467 s each on 16 vCPUs (AMD EPYC, Intel Xeon)."]}